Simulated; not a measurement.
{"formula": "Y2Pd3Au2", "space_group": "C2/m", "property": "Bader charges", "method": {"name": "r²SCAN, with Bader's analysis of the density", "program": "our DFT code", "known_error": "In our tests on over 100 crystals, our DFT code's and VASP's mean charges of an element differed by 0.01 e in the median, and by about 0.3 e at most, in perchlorates, where our DFT code's match a calculation with all the electrons."}, "notes": ["A Bader charge is not an oxidation state: in a salt it's usually smaller, and in an alloy it also counts how the atoms share the space.", "Our own script averages the atoms' charges, and gives any maximum of the density on a bond between two like atoms of a non-metal or metalloid to those atoms.", "Electrons between the atoms, as in an electride, count as an atom's unless the density has a maximum there.", "The values leave out spin–orbit coupling."], "values": {"mean_charges_e": {"Y": 1.76, "Pd": -0.58, "Au": -0.89}, "mean_basin_volumes_Å3": {"Y": 13.8, "Pd": 19.0, "Au": 23.5}}, "structure": {"cell": {"a": 9.583, "b": 4.028, "c": 6.841, "beta": 95.52}, "sites": [["Y", "4i", 0.4176, 0, 0.2598], ["Pd", "2a", 0, 0, 0], ["Pd", "4i", 0.2906, 0, 0.8657], ["Au", "4i", 0.1371, 0, 0.4152]], "relaxed_in": "r²SCAN", "starting_structure": "a calculated one from the Alexandria database"}, "ground_state": {"method": "r²SCAN", "program": "our DFT code", "energy_above_hull_meV_per_atom": 55, "magnetic_order": "none"}, "run_times": {"this_property": ["Our DFT code, r²SCAN single point with Bader charges (7 atoms, 768 k-points): 9 s on 16 vCPUs (AMD EPYC)."]}}